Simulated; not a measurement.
{"material": "amorphous Hf₇₃Al₂₇ oxide", "family": "amorphous high-κ oxides", "design": {"base": "Hf", "second": "Al", "second_percent": 27, "third": null, "third_percent": 0, "fourth": null, "fourth_percent": 0, "nitrogen": 0}, "nominal_atomic_percent": {"Al": 9.42, "Hf": 25.48, "O": 65.1}, "method": "The learned potential PET-MAD-S 1.6 cooled 6 melts of about 102 atoms (starting temperature 4000 to 4500 K) at 88 to 98 K/ps, with its pressure corrected to DFT's, to 45% of their starting temperature, and then to 300 K in a few ps. r²SCAN+rVV10 then relaxed each glass's atoms and volume at 0 K. Springs kept the hot anions from pairing. So fast a quench leaves more disorder than a real glass has, and the composition may really crystallise or unmix. VASP then calculated the cells in r²SCAN+rVV10 at one k-point, without spin. A learned potential proposes how the ions follow a strain or a field, and directions in which it slides are pinned. That can leave one cell's modulus a fifth too high. The moduli are Voigt's averages, an upper bound. Neighbours are counted within 1.32 times the cation's usual distance to its three nearest anions, and their means are over the cations. The mean bond length averages each kind of bond's median. The formation energy is from the elements' crystals and molecules, with no correction. The electrons' responses are plain r²SCAN's. The spectrum is of independent electrons on a finer mesh, with the empty bands raised by HSE06's shift. Tauc's line is fitted where α is 30,000 to 200,000 per cm, and no gap is given where it ends well below the cells' lowest transitions. The index is at 633 nm, from ε∞ in a finite field, with that spectrum's dispersion.", "check_against_measurements": {"summary": "Against measurements on dense films and bulk glasses of oxides and oxynitrides, this method's mean error, and its root-mean-square error in a change, were: density 1% low and 5% (45 cases); Young's modulus 18% low and 21% (29 cases); index 1% high and 3% (34 cases); dielectric constant κ 3% low and 37% (76 cases); Tauc gap 13% low and 23% (31 cases, and 1 with no value). Over amorphous materials of all sorts, they were 1% high and 2% for 50 bond lengths, and 1% high and 13% for 53 coordination numbers. No formation energy or thermal conductivity was compared.", "properties": {"density": {"bar": "met", "least_change_taken_as_resolved": "12%"}, "Young's modulus": {"bar": "missed, with an error in a change of 21% (23% among films), against a bar of 11% and 64% for predicting no change", "least_change_taken_as_resolved": "26%"}, "refractive index": {"bar": "missed, with an error in a change of 4.1% among films, against a bar of 3.5% and 19% for predicting no change", "least_change_taken_as_resolved": "7%"}, "dielectric constant κ": {"bar": "missed, with an error in a change of 37% (45% among films), against a bar of 15% and 90% for predicting no change", "least_change_taken_as_resolved": "57%"}, "Tauc gap": {"bar": "missed, with an error in a change of 23%, against a bar of 9% and 39% for predicting no change", "least_change_taken_as_resolved": "26%"}, "mean bond length": {"bar": "missed, with an error in a change of 2.7% among films, against a bar of 2% and 22% for predicting no change", "least_change_taken_as_resolved": "4%"}, "mean coordination number": {"bar": "missed, with an error in a change of 13% (15% among films), against a bar of 10% and 69% for predicting no change", "least_change_taken_as_resolved": "17%"}}}, "density_g_per_cm3": {"mean": 8.13, "standard_error": 0.081, "cells": 6}, "youngs_modulus_gpa": {"mean": 154.671, "standard_error": 7.584, "cells": 6}, "refractive_index": {"mean": 2.003, "standard_error": 0.008, "cells": 4}, "static_dielectric_constant": {"mean": 16.032, "standard_error": 0.829, "cells": 4}, "tauc_gap_ev": {"mean": 5.555, "standard_error": 0.068, "cells": 4}, "mean_coordination": {"mean": 5.967, "standard_error": 0.059, "cells": 6}, "mean_bond_length_angstrom": {"mean": 2.044, "standard_error": 0.003, "cells": 6}, "formation_energy_ev_per_atom": {"mean": -3.598, "standard_error": 0.004, "cells": 6}, "neighbours": {"Al": {"O": {"number": 4.741, "median_distance_angstrom": 1.82}}, "Hf": {"O": {"number": 6.426, "median_distance_angstrom": 2.106}}, "O": {"Al": {"number": 0.693, "median_distance_angstrom": 1.82}, "Hf": {"number": 2.509, "median_distance_angstrom": 2.106}}}, "spectrum": {"note": "Near and below the gap it includes the defect states that so fast a quench leaves.", "photon_energy_ev": [4.6, 5.1, 5.6, 6.1, 6.6, 7.1, 7.6, 8.1, 8.6], "epsilon_2": [0.0, 0.01, 0.068, 0.323, 1.081, 2.387, 3.597, 4.44, 4.662]}, "notes_on_the_results": {"remarks": ["HSE06's highest filled and lowest empty levels at Γ, which may be a defect's, lie 5.22, 5.72, 5.21, 4.72 eV apart in the cells. It puts the six levels on each side of the gap 1.12 eV further apart, on average, than r²SCAN does.", "Tauc's line is fitted to the cells' mean r²SCAN spectrum of independent electrons, raised by that much, where α is 30,000 to 200,000 cm⁻¹. α first reaches 10,000 cm⁻¹ at 5.70 eV and 100,000 cm⁻¹ at 6.45 eV.", "The cells' own indices are 2.016, 1.983, 2.017, 1.998, and those cells' mean density is 8.128 g/cm³."]}, "run_times": ["melt and quench on the learned potential PET-MAD-S 1.6, 6 runs (98 to 103 atoms): 4,710 to 4,910 s each on 4 vCPUs (AMD EPYC).", "r²SCAN+rVV10 relaxation in VASP, 6 runs (98 to 103 atoms): 224 to 498 s each on 16 vCPUs (AMD EPYC, Intel Xeon).", "r²SCAN response to a field in VASP, 4 runs (98 to 103 atoms): 670 to 1,364 s each on 16 vCPUs (AMD EPYC, Intel Xeon).", "r²SCAN+rVV10 force constants in VASP, 4 runs (98 to 103 atoms): 366 to 830 s each on 16 vCPUs (AMD EPYC).", "r²SCAN+rVV10 elastic constants in VASP, 6 runs (98 to 103 atoms): 756 to 1,774 s each on 16 vCPUs (AMD EPYC, Intel Xeon).", "HSE06 levels in VASP, 4 runs (98 to 103 atoms): 146 to 325 s each on 16 vCPUs (AMD EPYC, Intel Xeon).", "r²SCAN optical spectrum in VASP, 4 runs (98 to 103 atoms): 541 to 836 s each on 16 vCPUs (AMD EPYC, Intel Xeon)."]}